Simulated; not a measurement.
{"formula": "NiRh3Al4", "space_group": "P4/mmm", "property": "optical response and colour of a metal", "method": {"name": "r²SCAN", "program": "dft", "known_error": "In our tests on 21 metals, its reflectance near 633 nm missed the measured one by 4 percentage points in the median, but by 19 to 28 in copper, TiN and AuAl₂, and in an earlier test by 38 in VN."}, "notes": ["The spectrum is that of independent particles, without local fields or spin–orbit coupling. The free electrons' damping isn't calculated, but taken as 0.1 eV. The transitions between bands are smeared by 0.1 eV, and their lifetimes, which would smooth peaks and dips, are left out.", "A reflectance is a flat surface's at normal incidence, and the colour is that of its mirror reflection in daylight. They and ε are means over polarisations. The film is free-standing and has that mean ε, and the sunlight is AM1.5G. The sphere is far smaller than the wavelength, and a value for a range is a mean over photon energy.", "The lowest plasmon is taken as the first energy at which ε₁ rises through zero with an ε₂ under 2, or under 5 if that zero is sharp. The strongest peak of energy loss can lie far higher. Over 8 eV ε₁ often grazes zero, so the plasmon can be many eV wide, and another zero could have counted. Its energy hasn't been tested against measurement."], "structure": {"cell": {"a": 2.968, "c": 11.682}, "sites": [["Ni", "1a", 0, 0, 0], ["Rh", "1b", 0, 0, 0.5], ["Rh", "2g", 0, 0, 0.244], ["Al", "2h", 0.5, 0.5, 0.1165], ["Al", "2h", 0.5, 0.5, 0.3717]], "relaxed_in": "r²SCAN", "starting_structure": "a calculated one from the Alexandria database"}, "values": {"unscreened_plasma_energy_of_free_electrons_eV": 4.83, "least_unscreened_plasma_energy_over_polarisations_eV": 4.17, "polarisation_of_plasmon_and_onset": "across c", "lowest_plasmon_eV": 20.01, "interband_onset_eV": null, "reflectance_percent": {"450 nm": 42, "550 nm": 45, "633 nm": 49, "650 nm": 50}, "permittivity_at_633_nm": {"ε1": -1.3, "ε2": 13}, "interband_ε2": {"0.5 eV": 28, "0.75 eV": 44, "1 eV": 29, "1.25 eV": 22, "1.5 eV": 18, "2 eV": 13, "3 eV": 10, "5 eV": 5.6}, "plasmonic_quality_−ε1/ε2_at_633_nm": 0.1, "colour_CIELAB": {"L*": 73, "a*": 2, "b*": 4, "C*": 5}, "sunlight_absorbed_by_an_opaque_piece_percent": 44, "daylight_through_a_10_nm_film_percent": 35, "width_of_hyperbolic_range_eV": 0.0, "absorption_of_a_small_sphere_in_water_um2_per_um3": {"400 to 700 nm": 20, "700 to 1350 nm": 6.9}, "mean_interband_ε2_from_800_to_2500_nm": 29}, "ground_state": {"method": "r²SCAN", "program": "dft", "energy_above_hull_meV_per_atom": 13, "magnetic_order": "none"}, "notes_on_the_results": {"notes": ["The free electrons' plasma energy is 4.83 eV (5.1 across c and 4.2 along c). The plasmon is given for light polarised across c, where the crystal conducts best. That polarisation's ε₁ first rises through zero at 2.45 eV, but with an ε₂ of 11 that is too damped to count as a plasmon. The lowest zero that is sharp, or has little loss, is the plasmon at 20.01 eV.", "Up to 8 eV, the mean ε₂ of the transitions between bands has local peaks of 45 at 0.8 eV and 8.7 at 6.4 eV. For light polarised across c, the ε₂ of the transitions between bands is already over 1 at 0.3 eV, the lowest energy that is looked at, so no onset is given. A clear window, in which it stays under 1 just above the plasmon, is looked for only where the plasmon lies under 5 eV.", "At 633 nm, depending on the polarisation, it reflects 50% across c and 47% along c, a contrast of 3 points.", "Between 0.5 and 5 eV, a small sphere of it in water absorbs with its most prominent peak at 4.76 eV, where its cross-section for each volume is 54 μm² per μm³ and ε is 0.91 + 5.9i for the polarisation that absorbs most. The sphere's plasmon needs ε₁ near −3.5 and a small ε₂.", "From 2.05 eV to 2.45 eV, ε₁ is negative for one polarisation and positive for another. But to count as hyperbolic it has to be larger in size than ε₂ in both, and no such range is 0.05 eV wide. Within that stretch it comes nearest at 2.17 eV, where ε is −0.96 + 13i across c and 0.89 + 12i along c."]}, "run_times": {"this_property": ["r²SCAN single point with independent-particle optics (8 atoms, 576 k-points, 288-point k-mesh for the optics, 95 bands, k·p interpolation between the k-points): 1.7 min on 4 vCPUs (AMD EPYC)."]}}